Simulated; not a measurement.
{"formula": "VNiSi", "space_group": "Pnma", "property": "surface energy and work function", "of": {"face": "(1 0 0)", "termination": "V, with Ni at 0.71 Å beneath it as cut"}, "method": {"name": "r²SCAN on a slab", "program": "dft", "known_error": "In our r²SCAN tests on four faces of Fe and Ni, work functions were 0.25 to 1.0 eV too low, and Fe's mean surface energy matched measurement; other magnets' are untested."}, "notes": ["Those differ slightly, which adds to the error of any difference between the runs, and can by itself fail a check.", "The slab was started in the crystal's magnetic order, and no other was tried at the face.", "The surface stress is rough: in our test on one face of a metal, it went from 0.8 to 1.9 N/m with the mesh and the thickness.", "The moments are sizes, for each element's outermost atoms, however deep those lie. Each is within a sphere whose radius is about 0.4 of its atom's shortest bond, so a change in that bond at the face changes the value by that alone.", "The cut breaks 24.3 V–Ni (2.75 to 2.76 Å), 16.2 V–Si (2.52 Å), 16.2 V–V (3.02 to 3.13 Å), 8.1 Ni–Ni (2.62 Å) and 8.1 Ni–Si (2.28 Å) bonds per nm², for the two new faces together.", "The slab is bare and stoichiometric. A learned potential (PET-OMat) chose its cut and starting positions, from which r²SCAN relaxed it. A reconstruction may have been missed, and no other thickness was tried.", "The remaining notes are on the crystal's structure and ground state.", "r²SCAN can give a metal moments that are too large, or that the real one lacks, and can choose the wrong order."], "values": {"surface_energy_J_per_m2": 2.72, "work_function_eV": 3.66, "tensile_surface_stress_averaged_over_directions_N_per_m": -0.5, "outer_atoms_move_out_from_slab_middle_A": {"V": -0.17}, "moment_within_spheres_of_topmost_atoms_μB": {"V": 2.08}, "their_moment_within_spheres_in_the_crystal_μB": {"V": 1.33}}, "structure": {"cell": {"a": 5.912, "b": 3.616, "c": 6.841}, "sites": [["V", "4c", 0.0251, 0.25, 0.1755], ["Ni", "4c", 0.145, 0.25, 0.56], ["Si", "4c", 0.2666, 0.25, 0.8748]], "relaxed_in": "r²SCAN", "starting_structure": "a calculated one from the Materials Project", "slab": {"atoms": 24, "thickness_A": 11.8, "surface_cell": {"a": 3.62, "b": 6.84, "gamma": 90.0}}}, "ground_state": {"method": "r²SCAN", "program": "dft", "energy_above_hull_meV_per_atom": 0, "magnetic_order": "antiferromagnetic"}, "run_times": {"this_property": ["The learned potential PET-OMat, first guess at the structure, which DFT may not use (12 atoms): 11 s on 4 vCPUs (AMD EPYC).", "The learned potential PET-OMat, screening and relaxations of candidate slabs, 3 runs (at most 96 atoms): from 39 s (1 face) to 3.3 min (13 faces) on 16 vCPUs, summing to 4.9 min.", "r²SCAN relaxation in a fixed cell, 2 runs (spin-polarised, cell with vacuum, 5 steps): 6 s (24 atoms, 70 k-points) and 10 s (60 atoms, 24 k-points) on one H100 GPU.", "r²SCAN single point, 3 runs (spin-polarised): from 61 s (12 atoms, 1,392 k-points) to 4.3 min (60 atoms, 48 k-points, cell with vacuum) on 16 vCPUs (AMD EPYC), summing to 6.7 min.", "r²SCAN single point (12 atoms, 1,500 k-points, spin-polarised): 14 min on 4 vCPUs (Intel Xeon 6975P-C).", "r²SCAN relaxation in a fixed cell (24 atoms, 60 k-points, spin-polarised, cell with vacuum, 5 steps): 93 s on 16 vCPUs (AMD EPYC).", "r²SCAN single point, 2 runs (spin-polarised): 42 s (12 atoms, 1,320 k-points) and 2.1 min (24 atoms, 120 k-points, cell with vacuum) on 16 vCPUs (AMD EPYC).", "Together these used 5.2 vCPU-hours and 16 s of an H100.", "These runs were for 3 cuts of its faces together."]}}